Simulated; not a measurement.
{"formula": "Pb2EuAl3O8", "space_group": "Pn-3m", "property": "magnetic ground state among collinear orders", "method": {"name": "r²SCAN", "program": "dft", "known_error": "On compounds whose moments are Eu's in our tests, it told rightly whether a magnet has a net moment or is an antiferromagnet in 40 of 65, gave a net moment to 25 of the 51 antiferromagnets, and gave moments to all 6 that have no magnetic order. Its competing phases and elements may have used any of our builds. Put on one zero, their energies agreed within 0.13 meV per atom in nine of ten, but about one magnetic run in fifty ended in another state."}, "notes": ["The moments are spins alone, and a site's is that within a sphere whose radius is about 0.4 of its atom's shortest bond.", "A label such as O1 counts that element's sites, in the structure's order.", "The values with spin–orbit coupling rest on a further run, with no atom moved and the spins started along c. All the others leave it out.", "r²SCAN puts Eu's filled 4f levels too high, which narrows the gap of a compound of divalent Eu or closes it, and its volume can be 5% too small. It also binds trivalent Eu too weakly, by about 0.6 eV for each Eu atom beyond its usual error, in our test against measurement.", "Beside the open 4f shell of trivalent Ce, Eu or Yb, the gap in r²SCAN usually opens at the 4f levels, and was 4 to 8 times too narrow in our tests on five oxides."], "caution": "Some of these results are doubtful; see the notes after them.", "values": {"magnetic_order": "ferromagnetic", "kind_of_order_is_decided_in_this_method": false, "net_moment_μB_per_formula_unit": 6.0, "magnetisation_T": 0.33, "site_moments_μB": {"Eu": 5.99, "O1": -0.04}, "with_spin_orbit": {"sizes_of_spin_moments_μB": {"Eu": 5.96}, "net_spin_moment_μB_per_formula_unit": 5.98}, "without_it_on_the_same_k_points": {"sizes_of_spin_moments_μB": {"Eu": 5.99}, "net_spin_moment_μB_per_formula_unit": 6.0}, "list_of_orders": [{"order": "parallel spins", "energy_meV_per_magnetic_atom": 0}, {"order": "spins opposed in half of the Eu–Eu pairs at 6.71 Å", "energy_meV_per_magnetic_atom": 0.3}, {"order": "spins opposed in 1/3 of the Eu–Eu pairs at 6.71 Å", "energy_meV_per_magnetic_atom": 0.6}, {"order": "spins opposed in 2/3 of the Eu–Eu pairs at 6.71 Å", "energy_meV_per_magnetic_atom": 1.2}]}, "structure": {"origin_choice": 2, "cell": {"a": 9.494}, "sites": [["Pb", "8e", 0.384, 0.384, 0.384], ["Eu", "4b", 0, 0, 0], ["Al", "12f", 0.5, 0.25, 0.75], ["O", "8e", 0.1397, 0.1397, 0.1397], ["O", "24k", 0.0925, 0.0925, 0.7628]], "relaxed_in": "r²SCAN", "starting_structure": "a measured one from the Crystallography Open Database"}, "ground_state": {"method": "r²SCAN", "program": "dft", "energy_above_hull_meV_per_atom": 16}, "notes_on_the_results": {"notes": ["By their coarse meshes of k-points, the list's energies can be several meV off.", "Its Eu has a moment of about 6 μB, which marks it as trivalent, or nearly so. The real trivalent ion has no moment in its ground state, since its orbital moment, which is left out here, cancels its spin. r²SCAN also puts its one empty majority-spin 4f level at or just above the Fermi level, which closes any real gap or makes it far too narrow.", "The magnetic order is undecided, since the lowest states are too close to rank with confidence. One of them has opposed spins and no net moment, and the values are for another.", "This is the lowest state found from seven collinear starts. The list's distances and energies, per Eu, are from rougher runs with fewer k-points, on the structure relaxed from parallel spins. With the full k-points, and relaxed only where that promised a gain, the best other state lies 0.3 meV per Eu higher. The gap depends on the order: in r²SCAN and on the same k-points, another state, with opposed spins and no net moment, has a gap that is 0.06 eV wider.", "The ground state's band edges weren't searched for again with spin–orbit coupling, so its gap with that may be too wide."]}}